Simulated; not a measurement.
{"property": "binding energies and charge levels of a defect pair", "host": "silicon", "formula": "Si", "space_group": "Fd-3m", "defect": "Pd on a site of Si next to an interstitial H", "symbol": "Pd_Si–H_i", "method": "The defects' values and the gaps are calculated by DFT, and not measured. The main ones are the hybrid HSE06's, with r²SCAN's beside them where those were obtained. The program is the DFT code, a plane-wave PAW code, at 420 eV, with one mean-value k-point in each supercell. In every functional the cell is held at r²SCAN's lattice, and the host's sites and the distances between them are r²SCAN's. At each charge r²SCAN relaxed many starts in the small cell (sites, bonds made or broken, spins and random moves), and the best of those in the main cell. HSE06 then relaxed the best few at the charges that might be stable, with further starts where a carrier might settle on one atom. In the main cell the lowest states' energies add r²SCAN's change from that k-point to a 2×2×2 mesh. Charged cells have Kumagai and Oba's correction (Phys. Rev. B 89, 195205), by our own code, with the static permittivity. Band edges are the perfect crystal's in the same functional, a hybrid's from a coarse mesh plus r²SCAN's change to a fine one, and they aren't shifted to the measured gap. As a check of the size, r²SCAN's lowest structures were relaxed again in the large cell. There is no spin–orbit coupling, dispersion term or vibrational energy. Each run's spin is collinear and fixed. Open shells with no net spin were tried only on dangling bonds in a covalent crystal, or where some moments had turned over by themselves. Holes on separate anions were mostly tried only with parallel spins, so their net spin is undecided.", "known_error": "Against 60 measured levels of pairs, most of them in Si and none a deep one in an oxide, this method's HSE06 missed by 0.09 eV on average and by at most 0.42, so close levels or spins may be in the wrong order, and 14 of the 60 came out metastable or at or beyond a band's edge. Against 18 measured binding energies HSE06 missed by 0.21 eV on average and by at most 0.74, nearly always binding too strongly. Other functionals' values weren't checked against measurements. Levels in wide-gap oxides and nitrides are probably less sure, since they move with the share of exact exchange. The large cell moved about 95% of r²SCAN's levels and bindings by 0.09 eV or less, though it tends to move a layered host's further. Searching 61 defects again, with three times the random moves, found a lower state in HSE06 for 5 of them, by 0.2 to 0.5 eV, and at 7 of 183 stable charges.", "definitions": "The two parts are nearest neighbours of their kinds of site, and an interstitial lies beside its partner or on an atom beside it. A binding energy is the separate parts' energy less the pair's, so it's positive where they attract. At a fixed charge the parts share it in the cheapest way that their counted states allow, which may leave a hole (h⁺) or an electron (e⁻) to the crystal. At a given Fermi level each has its own stable charge, and electrons come and go at that level. A neutral defect is the lowest of its neutral state and its charged ones with their carriers given to the crystal, at the band's edge or self-trapped. Each charge has the lowest sites, shape and spin that were found for it, so a level may join states on unlike sites. Levels are thermodynamic. Stable charges, structures and unlabelled values are HSE06's. A level at or just beyond an edge is of a localised state, and may lie inside the real gap, above all where HSE06's is too narrow. Another functional's values are for the same charges, from its own valence band, and may lie outside its own gap. They're left out where no such state was obtained in it, or its lowest isn't counted. A state isn't counted if a carrier has over 30% of its weight spread on the far half of the atoms, so shallow, hydrogen-like levels are missing, and such a donor or acceptor shows as charged across the gap. Nor is one in which the host breaks down at an extreme charge, by joining its anions with more holes than the parts bring or by further atoms leaving their sites, though most that have a milder charge's shape do count, as do most pairs with v_O at +2. Such states weren't searched in full. A state's energy is its cell's less the perfect cell's, with its electrons exchanged at the valence band's top and no reservoir for its atoms. Its nearest atoms are in Å from its middle. An atom's moment is the spin in its share of the cell, which can be a neighbour's dangling bond's. A small v is a vacancy.", "notes_with_values_in_HSE06_unless_they_name_another_method": ["Some of these results are doubtful; see the notes after them."], "band_gap_eV": {"HSE06": 1.14, "r2SCAN": 0.77}, "binding_energies": {"at_fixed_charge": [{"reaction": "Pd_Si(0) + H_i(+1) → Pd_Si–H_i(+1)", "binding_eV": {"HSE06": 1.23, "r2SCAN": 1.21, "r2SCAN_in_the_large_cell": 1.21}}, {"reaction": "Pd_Si(-1) + H_i(+1) → Pd_Si–H_i(0)", "binding_eV": {"HSE06": 1.64, "r2SCAN": 1.58, "r2SCAN_in_the_large_cell": 1.6}}, {"reaction": "Pd_Si(0) + H_i(-1) → Pd_Si–H_i(-1)", "binding_eV": {"HSE06": 1.58, "r2SCAN": 1.44, "r2SCAN_in_the_large_cell": 1.42}}], "by_fermi_level_in_HSE06": [{"fermi_level": "the valence band's top", "reaction": "Pd_Si(+2) + H_i(+1) + 2 e⁻ → Pd_Si–H_i(+1)", "binding_eV": {"HSE06": 0.83}}, {"fermi_level": "mid-gap", "reaction": "Pd_Si(0) + H_i(+1) + e⁻ → Pd_Si–H_i(0)", "binding_eV": {"HSE06": 1.36}}, {"fermi_level": "the conduction band's bottom", "reaction": "Pd_Si(-1) + H_i(-1) → Pd_Si–H_i(-1) + e⁻", "binding_eV": {"HSE06": 1.29}}], "between_neutral_defects_in_HSE06": {"binding_eV": {"HSE06": 1.73}, "with_their_carriers_in_the_crystal": []}}, "stable_charges_in_HSE06": [1, 0, -1], "charge_transition_levels": [{"transition": "(+1/0)", "above_valence_band_eV": {"HSE06": 0.45, "r2SCAN": 0.27, "r2SCAN_in_the_large_cell": 0.3}, "below_conduction_band_in_HSE06_eV": 0.7}, {"transition": "(0/-1)", "above_valence_band_eV": {"HSE06": 0.8, "r2SCAN": 0.61, "r2SCAN_in_the_large_cell": 0.61}, "below_conduction_band_in_HSE06_eV": 0.34}], "parts_alone": {"Pd_Si": {"stable_charges_in_HSE06": [2, 1, 0, -1], "charge_transition_levels": [{"transition": "(+2/+1)", "above_valence_band_eV": {"HSE06": 0.05, "r2SCAN": -0.07, "r2SCAN_in_the_large_cell": -0.04}, "below_conduction_band_in_HSE06_eV": 1.09}, {"transition": "(+1/0)", "above_valence_band_eV": {"HSE06": 0.36, "r2SCAN": 0.23, "r2SCAN_in_the_large_cell": 0.23}, "below_conduction_band_in_HSE06_eV": 0.79}, {"transition": "(0/-1)", "above_valence_band_eV": {"HSE06": 0.85, "r2SCAN": 0.65, "r2SCAN_in_the_large_cell": 0.69}, "below_conduction_band_in_HSE06_eV": 0.29}]}, "H_i": {"stable_charges_in_HSE06": [1, -1], "charge_transition_levels": [{"transition": "(+1/-1)", "above_valence_band_eV": {"HSE06": 0.8, "r2SCAN": 0.56, "r2SCAN_in_the_large_cell": 0.56}, "below_conduction_band_in_HSE06_eV": 0.35}], "levels_of_metastable_charges_between": [{"transition": "(+1/0)", "above_valence_band_eV": {"HSE06": 0.95, "r2SCAN": 0.62, "r2SCAN_in_the_large_cell": 0.59}, "below_conduction_band_in_HSE06_eV": 0.2}, {"transition": "(0/-1)", "above_valence_band_eV": {"HSE06": 0.64, "r2SCAN": 0.5, "r2SCAN_in_the_large_cell": 0.52}, "below_conduction_band_in_HSE06_eV": 0.5}]}}, "states": [{"method": "HSE06, with r²SCAN's change to the finer mesh in its energy", "charge": 3, "stable_for_fermi_levels_eV": null, "net_spin_μB": 0, "structure": "One Pd lies on a 4-fold site of Si, with 4 Si at 2.33 to 2.41 Å and 1 H at 2.93 Å. One H lies between the sites, with 2 Si at 1.61 to 1.62 Å. Those two atoms are 2.93 Å apart. Of the host's other atoms, these have drawn apart: Si–Si from 2.36 to 3.19 Å.", "energy_eV": {"HSE06": -6352.636}, "of_which_Kumagai_Oba_correction_eV": 0.903}, {"method": "HSE06, with r²SCAN's change to the finer mesh in its energy", "charge": 1, "stable_for_fermi_levels_eV": [0.0, 0.45], "net_spin_μB": 0, "structure": "One Pd lies on a 4-fold site of Si, with 1 H at 1.70 Å and 4 Si at 2.33 to 2.49 Å. One H lies between the sites, with 1 Si at 1.63 Å and 1 Pd at 1.70 Å. Those two atoms are 1.70 Å apart.", "energy_eV": {"HSE06": -6353.945}, "of_which_Kumagai_Oba_correction_eV": 0.127, "nearest_atoms": ["Pd -0.19 0.58 -0.59", "H 0.19 -0.58 0.59", "Si -1.34 -0.99 0.98", "Si -1.18 2.07 -2.08", "Si 0.04 -2.30 2.29", "Si 1.39 1.96 0.64", "Si 1.39 -0.65 -1.97", "Si 1.41 -0.78 3.49", "Si 2.72 0.58 2.06", "Si 2.72 -2.07 -0.59", "Si 1.41 -3.49 0.77"], "next_state_found": {"method": "HSE06, with r²SCAN's change to the finer mesh in its energy", "higher_by_eV": {"HSE06": 0.22}, "net_spin_μB": 0, "structure": "One Pd lies between the sites, with 6 Si at 2.38 to 2.72 Å and 1 H at 2.74 Å. One H lies between the sites, with 1 Si at 1.48 Å. A 4-fold site of Si is empty, 1.69 Å from the Pd and 1.05 Å from the H. Those two atoms are 2.74 Å apart."}}, {"method": "HSE06, with r²SCAN's change to the finer mesh in its energy", "charge": 0, "stable_for_fermi_levels_eV": [0.45, 0.8], "net_spin_μB": 1, "structure": "One Pd lies on a 4-fold site of Si, with 1 H at 1.66 Å and 4 Si at 2.33 to 2.44 Å. One H lies between the sites, with 1 Pd at 1.66 Å and 1 Si at 1.70 Å. Those two atoms are 1.66 Å apart. Its largest moments, in μB, are 0.23 on Si and 0.18 on Pd.", "energy_eV": {"HSE06": -6353.498}, "of_which_Kumagai_Oba_correction_eV": 0, "nearest_atoms": ["Pd -0.18 0.46 -0.67", "H 0.18 -0.46 0.67", "Si -1.38 -1.12 0.75", "Si -1.27 1.77 -2.26", "Si 1.25 -0.81 -2.11", "Si 1.42 1.79 0.55", "Si -0.03 -2.44 2.09", "Si 1.36 -0.95 3.32", "Si 2.72 0.43 1.96", "Si -2.71 0.41 1.98"], "next_state_found": {"method": "HSE06, with r²SCAN's change to the finer mesh in its energy", "higher_by_eV": {"HSE06": 0.03}, "net_spin_μB": 1, "structure": "One Pd lies on a 4-fold site of Si, with 1 H at 1.65 Å and 4 Si at 2.35 to 2.45 Å. One H lies between the sites, with 1 Pd at 1.65 Å and 1 Si at 1.71 Å. Those two atoms are 1.65 Å apart. Its largest moments, in μB, are 0.20 on Pd, 0.11 on Si and 0.10 on Si."}}, {"method": "HSE06, with r²SCAN's change to the finer mesh in its energy", "charge": -1, "stable_for_fermi_levels_eV": [0.8, 1.14], "net_spin_μB": 0, "structure": "One Pd lies on a 4-fold site of Si, with 1 H at 1.61 Å and 4 Si at 2.34 to 2.37 Å. One H lies between the sites, with 1 Pd at 1.61 Å and 2 Si at 2.13 to 2.18 Å. Those two atoms are 1.61 Å apart.", "energy_eV": {"HSE06": -6352.699}, "of_which_Kumagai_Oba_correction_eV": 0.067, "nearest_atoms": ["Pd -0.27 0.31 -0.69", "H 0.27 -0.31 0.69", "Si -1.63 -1.23 0.48", "Si 1.34 1.57 0.44", "Si -1.49 1.45 -2.33", "Si 1.08 -0.94 -2.18", "Si -0.27 -2.54 1.86", "Si 2.60 0.26 1.89", "Si 1.15 -1.14 3.16"], "next_state_found": {"method": "HSE06, with r²SCAN's change to the finer mesh in its energy", "higher_by_eV": {"HSE06": 0.03}, "net_spin_μB": 2, "structure": "One H lies between the sites, with 1 Pd at 1.63 Å and 1 Si at 1.79 Å. One Pd lies on a 4-fold site of Si, with 1 H at 1.63 Å and 4 Si at 2.34 to 2.38 Å. Those two atoms are 1.63 Å apart. Its largest moments, in μB, are 0.40 on Pd, 0.25 on Si, 0.25 on Si and 0.15 on Si."}}, {"method": "HSE06, with r²SCAN's change to the finer mesh in its energy", "charge": -2, "stable_for_fermi_levels_eV": null, "net_spin_μB": 1, "structure": "One Pd lies on a 4-fold site of Si, with 1 H at 1.59 Å and 4 Si at 2.33 to 2.35 Å. One H lies between the sites, with 1 Pd at 1.59 Å and 5 Si at 2.32 to 2.67 Å. Those two atoms are 1.59 Å apart. Its largest moments, in μB, are 0.22 on Si and 0.21 on Pd.", "energy_eV": {"HSE06": -6351.451}, "of_which_Kumagai_Oba_correction_eV": 0.331}], "search": {"charges_tried": [-3, -2, -1, 0, 1, 2, 3], "r2SCAN_relaxations_in_the_small_cell": 441, "r2SCAN_relaxations_in_the_main_cell": 51, "HSE06_relaxations": 18}, "host_crystal": {"lattice": "relaxed in r²SCAN", "primitive_cell_Å": ["0.0000 2.7221 -2.7221", "-2.7221 -2.7221 0.0000", "0.0000 2.7221 2.7221"], "atoms_Å": ["Si -2.0415 0.6805 -2.0416", "Si -0.6805 2.0416 2.0416"], "static_permittivity_in_r2SCAN_xx_yy_zz": [11.7, 11.7, 11.7], "supercells": {"small": {"atoms": 64, "nearest_image_Å": 10.9}, "main": {"atoms": 216, "nearest_image_Å": 16.3, "matrix": [[-3, -6, -3], [-3, 0, 3], [-3, 0, -3]], "k_point": [0.23, -0.23, -0.25]}, "large": {"atoms": 512, "nearest_image_Å": 21.8}}}, "notes_on_the_results": {"notes_with_values_in_HSE06_unless_they_name_another_method": ["Pd_Si–H_i(-1) has another spin within 0.1 eV, so its spin is undecided.", "Pd_Si(0) has another spin within 0.1 eV, so its spin is undecided.", "Pd_Si(-1) has another spin within 0.1 eV, so its spin is undecided."]}, "run_times": ["search of many r²SCAN relaxations, four at a time, in the small cell, 11 runs (64 to 65 atoms): 618 to 1,251 s each on 16 vCPUs (AMD EPYC).", "r²SCAN relaxation, in the main cell, 52 runs: 70 to 527 s each on 8 vCPUs (AMD EPYC).", "HSE06 band edges, in the primitive cell (2 atoms): 7 s on 32 vCPUs (AMD EPYC).", "r²SCAN band edges, in the primitive cell, 2 runs (2 atoms): 6 to 14 s each on 32 vCPUs (AMD EPYC).", "HSE06 relaxation, in the main cell, 19 runs: 7 to 24 s each on one H100.", "r²SCAN single point, in the main cell on 2×2×2 k-points, 25 runs: 87 to 345 s each on 16 vCPUs (AMD EPYC).", "r²SCAN single point, in the main cell, 9 runs: 54 to 175 s each on 8 vCPUs (AMD EPYC).", "r²SCAN relaxation, in the large cell: 113 s on 32 vCPUs (AMD EPYC).", "r²SCAN relaxation, in the large cell, 4 runs: 10 to 22 s each on one H100."]}